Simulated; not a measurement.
{"material": "amorphous Sb₄₀Se₃₃Te₂₇", "family": "selector and phase-change alloys", "design": {"base": "Te", "second": "Sb", "second_percent": 40, "third": "Se", "third_percent": 33, "fourth": null, "fourth_percent": 0}, "nominal_atomic_percent": {"Sb": 40.0, "Se": 33.0, "Te": 27.0}, "method": "A learned potential (a NEP) cooled 6 melts of about 100 atoms (starting temperature 1200 K) at 0.7 to 2.1 K/ps, under 0.3 GPa, and another, PET-MAD, annealed them. r²SCAN+rVV10 then relaxed each glass's atoms and volume at 0 K. The melts were cooled under a load, which was chosen to bring six trial glasses near their measured densities. So fast a quench leaves more disorder than a real glass has, and the composition may really crystallise or unmix. VASP then calculated the cells in r²SCAN+rVV10 at one k-point, without spin. A cell counts as relaxed if no force is over 0.15 eV/Å. A learned potential proposes how the ions follow a strain or a field, and directions in which it slides are pinned. That can leave one cell's modulus a fifth too high. The moduli are Voigt's averages, an upper bound. Neighbours are counted within 0.4 Å of the sum of their covalent radii but not across four-membered rings, and their means are over the atoms. The mean bond length averages each kind of bond's median. The formation energy is from the elements' crystals and molecules, whose runs had their own cutoff and k-meshes, with no correction. The electrons' responses are plain r²SCAN's. The spectrum is of independent electrons on a finer mesh, with the empty bands raised by HSE06's shift. Tauc's line is fitted where α is 100,000 to 400,000 per cm. The index is at 1550 nm, from that spectrum alone. The index leaves out the defects' absorption, below the Tauc gap or under 0.25 eV in r²SCAN. A nearly gapless cell's index can be a fifth from the others'.", "check_against_measurements": {"summary": "Against measurements on chalcogenide films and glasses, this method's mean error, and its root-mean-square error in a change, were: density 3% low and 4% (32 cases, and 1 with no value); Young's modulus 14% low and 20% (32 cases); index 7% high and 11% (18 cases); dielectric constant κ 4% high and 24% (8 cases, and 2 with no value); Tauc gap 22% low and 29% (27 cases). Over amorphous materials of all sorts, they were 1% high and 2% for 50 bond lengths, and 1% high and 13% for 53 coordination numbers. Between like materials the Tauc gap did no better than predicting no change. There were too few cases to judge dielectric constant κ. No formation energy or thermal conductivity was compared.", "properties": {"density": {"bar": "met", "least_change_taken_as_resolved": "10%"}, "Young's modulus": {"bar": "missed, with an error in a change of 20%, against a bar of 13% and 44% for predicting no change", "least_change_taken_as_resolved": "22%"}, "refractive index": {"bar": "missed, with an error in a change of 11%, against a bar of 3.5% and 22% for predicting no change", "least_change_taken_as_resolved": "13%"}, "mean bond length": {"bar": "missed, with an error in a change of 2.7% among films, against a bar of 2% and 22% for predicting no change", "least_change_taken_as_resolved": "4%"}, "mean coordination number": {"bar": "missed, with an error in a change of 13% (15% among films), against a bar of 10% and 69% for predicting no change", "least_change_taken_as_resolved": "17%"}}, "failed": {"Tauc gap, between like materials": "an error in a change of 29%, against a bar of 9% and 24% for predicting no change"}}, "remarks": ["Tauc's line is fitted to the cells' mean r²SCAN spectrum of independent electrons, raised by that much, where α is 100,000 to 400,000 cm⁻¹."], "density_g_per_cm3": {"mean": 5.515, "standard_error": 0.011, "cells": 6}, "youngs_modulus_gpa": {"mean": 19.73, "standard_error": 0.273, "cells": 6}, "refractive_index": {"mean": 3.976, "standard_error": 0.044, "cells": 4}, "static_dielectric_constant": {"mean": 39.222, "standard_error": 3.927, "cells": 4}, "tauc_gap_ev": {"mean": 0.986, "standard_error": 0.032, "cells": 4}, "mean_coordination": {"mean": 2.603, "standard_error": 0.026, "cells": 6}, "mean_bond_length_angstrom": {"mean": 2.757, "standard_error": 0.005, "cells": 6}, "formation_energy_ev_per_atom": {"mean": -0.106, "standard_error": 0.002, "cells": 6}, "reuss_lower_bound_on_youngs_modulus_gpa": 17.715, "neighbours": {"Sb": {"Sb": {"number": 0.092, "median_distance_angstrom": 2.992}, "Se": {"number": 1.767, "median_distance_angstrom": 2.649}, "Te": {"number": 1.396, "median_distance_angstrom": 2.886}}, "Se": {"Sb": {"number": 2.141, "median_distance_angstrom": 2.649}}, "Te": {"Sb": {"number": 2.068, "median_distance_angstrom": 2.886}, "Te": {"number": 0.111, "median_distance_angstrom": 2.792}}}, "spectrum": {"note": "Near and below the gap it includes the defect states that so fast a quench leaves.", "photon_energy_ev": [0.5, 1.0, 1.5, 2.0, 2.5, 3.0, 3.5, 4.0], "epsilon_2": [0.0, 0.815, 6.112, 13.131, 18.147, 18.709, 16.307, 13.763]}, "notes_on_the_results": {"remarks": ["3 of the 6 melts showed Bragg peaks at first, and ended amorphous only when cooled again, faster.", "HSE06's highest filled and lowest empty levels at Γ, which may be a defect's, lie 1.25, 1.14, 1.01, 0.99 eV apart in the cells. It puts the six levels on each side of the gap 0.32 eV further apart, on average, than r²SCAN does.", "The cells' own indices are 3.929, 4.037, 3.876, 4.060, and those cells' mean density is 5.516 g/cm³."]}, "run_times": ["melt and quench on a learned NEP in LAMMPS, and an anneal on PET-MAD-S 1.6, 6 runs (100 atoms): 908 to 1,480 s each on 4 vCPUs (AMD EPYC).", "r²SCAN+rVV10 relaxation in VASP, 6 runs (100 atoms): 555 to 1,571 s each on 16 vCPUs (AMD EPYC, Intel Xeon).", "r²SCAN response to a field in VASP, 4 runs (100 atoms): 1,823 to 2,206 s each on 16 vCPUs (AMD EPYC, Intel Xeon).", "r²SCAN+rVV10 force constants in VASP, 4 runs (100 atoms): 585 to 752 s each on 16 vCPUs (Intel Xeon).", "r²SCAN+rVV10 elastic constants in VASP, 6 runs (100 atoms): 968 to 1,129 s each on 16 vCPUs (AMD EPYC, Intel Xeon).", "HSE06 levels in VASP, 4 runs (100 atoms): 148 to 245 s each on 16 vCPUs (AMD EPYC, Intel Xeon).", "r²SCAN optical spectrum in VASP, 4 runs (100 atoms): 597 to 732 s each on 16 vCPUs (AMD EPYC, Intel Xeon)."]}